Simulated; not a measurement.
{"formula": "Mg2ZnP2", "space_group": "P3m1", "property": "point defect", "of": {"defect": "C on P's site", "site": ["P", "1c", "2/3", "1/3", 0.1335]}, "method": {"name": "r²SCAN supercell at one k-point, searched from several starting structures in PBEsol, corrected for its size, and set against HSE06's band edges", "program": "VASP 6.6.1, with our DFT code for the band edges and the permittivity, and pydefect 0.10.1 for the correction", "known_error": "Twenty-four acceptors' levels were 0.26 eV from measured ones on average, and mostly too deep; formation energies were 0.5 eV off for Schottky and Frenkel pairs, nearly all in halides, and a like calculation of neutral oxygen vacancies was 0.8 eV off."}, "notes": ["Charges from +1 to −1 were calculated, in a supercell of 50 atoms whose images lie 9.6 Å apart. There, at one mean-value k-point, away from Γ, VASP relaxed eleven defect structures with PBEsol, and then, with r²SCAN, the best at each charge that the defect held. A relaxation stops, often at its first step in the second functional, once it is predicted to gain under 4 meV more in the first or 8 meV in the second, and that gain is counted. One that runs out of steps may have up to 50 meV left. The size correction (after Kumagai and Oba) uses a static permittivity of 22 to 26 by axis. Of two sites it is on the one that is lowest at a charge of −1, by 0.47 eV in PBEsol. Its other charges were started only there, and on another site its levels may differ.", "Only the nearest neighbours are listed, so longer bonds may be left out.", "The remaining notes are on the crystal's structure and ground state.", "The gap in r²SCAN is typically 20 to 30% too narrow, by our tests."], "caution": "Some of these results are doubtful; see the notes after them.", "values": {"host_band_gap_eV": 1.65, "stable_charges": [0, -1], "transition_levels": [{"charges": "0/-1", "above_valence_band_eV": 0.01, "below_conduction_band_eV": 1.64, "kind": "shallow acceptor"}], "formation_energy_with_fermi_level_at_valence_band_top_eV": {"0": 2.79, "-1": 2.81}, "formation_energy_with_fermi_level_in_mid_gap_eV": 1.98, "growth_for_these_energies": {"favours_the_defect": "most", "chemical_potentials_from_elements_at_0_K_eV": {"C": 0.0, "P": -0.8}, "in_equilibrium_with": ["the phases into which the crystal would decompose, in its place", "elemental C", "elemental Zn", "solid Mg₃P₂ from the Materials Project", "solid MgZn₂P₂ (structure by analogy)"]}}, "structure": {"cell": {"a": 4.015, "c": 6.551}, "sites": [["Mg", "1a", 0, 0, 0], ["Mg", "1b", "1/3", "2/3", 0.3596], ["Zn", "1c", "2/3", "1/3", 0.7272], ["P", "1a", 0, 0, 0.6099], ["P", "1c", "2/3", "1/3", 0.1335]], "relaxed_in": "r²SCAN", "starting_structure": "a calculated one from the Materials Project"}, "ground_state": {"method": "r²SCAN", "program": "our DFT code", "energy_above_hull_meV_per_atom": 15, "magnetic_order": "none"}, "notes_on_the_results": {"notes": ["Aligned by the mean electrostatic potential, HSE06's valence-band top lies 0.27 eV below r²SCAN's, and its conduction-band bottom 0.02 eV above r²SCAN's, whose gap is 1.36 eV with the supercell's settings. Unless it is said below, a deep level stays put while those edges move, so its depth changes by that edge's shift.", "The level (0/−1) is shallow: no deeper state of its hole was found by a search that began in PBEsol, and a hydrogen-like model with a calculated band mass of 0.4 free-electron masses binds it by under 0.01 eV.", "At a charge of −1, it has 6 Mg at 2.17 to 2.28 Å, where P had 6 Mg at 2.48 to 2.75 Å and 1 Zn at 2.66 Å (of which 1 Zn is now 3.53 Å away), and one Zn atom has moved 0.7 Å away from the defect's site.", "These energies put the crystal 15 meV per atom above its competing phases of other formulas, which is within the functional's error, so it is taken as level with them, which narrows the chemical potentials' range or fixes them.", "With the Fermi level at the valence-band top, the formation energy is 3.83 eV at a charge of +1. By these runs that charge is never stable, and in a larger cell the defect may not keep it."]}, "run_times": {"this_property": ["Our DFT code, r²SCAN single point (5 atoms, 144 k-points): 5 s on 4 vCPUs (AMD EPYC).", "Our DFT code, HSE06 single point with band energies (5 atoms, 196 k-points, bands at 3 k-points): 33 s on 16 vCPUs (AMD EPYC).", "Our DFT code, r²SCAN single point with band energies (5 atoms, 243 k-points, bands at 4 k-points): 6 s on 4 vCPUs (AMD EPYC).", "Our DFT code, r²SCAN DFPT Γ-point phonons, permittivity and Born charges with their ground state (5 atoms, 196 k-points, 600-point k-mesh for the density and further k-points of its own for the field's response): 52 s on 4 vCPUs (AMD EPYC 9R45).", "pydefect, finite-size charge corrections, 10 runs: 2 to 3 s each on 4 vCPUs (AMD EPYC), summing to 27 s.", "Its runs, timed or not, include those on the perfect crystal, and any on an element, but not those behind its hull of competing phases."]}}